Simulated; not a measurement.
{"formula": "Ca3Pt3Ge", "space_group": "C2/m", "property": "optical response and colour of a metal", "method": {"name": "r²SCAN", "program": "dft", "known_error": "In our tests on 21 metals, its reflectance near 633 nm missed the measured one by 4 percentage points in the median, but by 19 to 28 in copper, TiN and AuAl₂, and in an earlier test by 38 in VN."}, "notes": ["The spectrum is that of independent particles, without local fields or spin–orbit coupling. The free electrons' damping isn't calculated, but taken as 0.1 eV. The transitions between bands are smeared by 0.1 eV, and their lifetimes, which would smooth peaks and dips, are left out.", "A reflectance is a flat surface's at normal incidence, and the colour is that of its mirror reflection in daylight. They and ε are means over polarisations. The film is free-standing and has that mean ε, and the sunlight is AM1.5G. The sphere is far smaller than the wavelength, and a value for a range is a mean over photon energy.", "The lowest plasmon is taken as the first energy at which ε₁ rises through zero with an ε₂ under 2, or under 5 if that zero is sharp. The strongest peak of energy loss can lie far higher. Over 8 eV ε₁ often grazes zero, so the plasmon can be many eV wide, and another zero could have counted. Its energy hasn't been tested against measurement."], "structure": {"cell": {"a": 10.56, "b": 4.251, "c": 14.641, "beta": 110.29}, "sites": [["Ca", "4i", 0.0218, 0, 0.3808], ["Ca", "4i", 0.1043, 0, 0.9251], ["Ca", "4i", 0.2497, 0, 0.2249], ["Pt", "4i", 0.3574, 0, 0.4566], ["Pt", "4i", 0.3859, 0, 0.9217], ["Pt", "4i", 0.4462, 0, 0.7589], ["Ge", "4i", 0.264, 0, 0.5988]], "relaxed_in": "r²SCAN", "starting_structure": "a calculated one from the Alexandria database"}, "values": {"unscreened_plasma_energy_of_free_electrons_eV": 3.3, "least_unscreened_plasma_energy_over_polarisations_eV": 2.23, "polarisation_of_plasmon_and_onset": "in the direction in which the crystal conducts best", "lowest_plasmon_eV": 10.63, "interband_onset_eV": null, "reflectance_percent": {"450 nm": 43, "550 nm": 48, "633 nm": 50, "650 nm": 51}, "permittivity_at_633_nm": {"ε1": -2.3, "ε2": 13}, "interband_ε2": {"0.5 eV": 54, "0.75 eV": 42, "1 eV": 32, "1.25 eV": 21, "1.5 eV": 20, "2 eV": 13, "3 eV": 10, "5 eV": 5.4}, "plasmonic_quality_−ε1/ε2_at_633_nm": 0.17, "colour_CIELAB": {"L*": 75, "a*": 1, "b*": 5, "C*": 5}, "sunlight_absorbed_by_an_opaque_piece_percent": 45, "daylight_through_a_10_nm_film_percent": 36, "width_of_hyperbolic_range_eV": 0.0, "absorption_of_a_small_sphere_in_water_um2_per_um3": {"400 to 700 nm": 21, "700 to 1350 nm": 6.7}, "mean_interband_ε2_from_800_to_2500_nm": 32}, "ground_state": {"method": "r²SCAN", "program": "dft", "energy_above_hull_meV_per_atom": 68, "magnetic_order": "none"}, "notes_on_the_results": {"notes": ["The free electrons' plasma energy is 3.30 eV (4.0 nearly perpendicular to the ab plane, 3.4 along b and 2.2 at 5° from a). The plasmon is given for light polarised in the direction in which the crystal conducts best. With the transitions between bands, the lowest plasmon lies at 10.63 eV, where that polarisation's ε₁ rises through zero and ε₂, with the free electrons' part, is 1.4.", "For light polarised in the direction in which the crystal conducts best, the ε₂ of the transitions between bands is already over 1 at 0.3 eV, the lowest energy that is looked at, so no onset is given. A clear window, in which it stays under 1 just above the plasmon, is looked for only where the plasmon lies under 5 eV.", "At 633 nm, by axis, ε is −6.3 + 16i at 32° from c, −0.69 + 8.3i along b and −0.01 + 16i at 11° from a. Depending on the polarisation, the reflectance runs from 41 to 59%, a contrast of 18 points.", "The absorption of a small sphere of it in water has no strong, clear peak between 0.5 and 5 eV, but rises to 81 μm² per μm³ by 5 eV. The sphere's plasmon needs ε₁ near −3.5 and a small ε₂.", "From 0.32 eV to 1.69 eV, ε₁ is negative for one polarisation and positive for another, and that is the widest of several such stretches. But to count as hyperbolic it has to be larger in size than ε₂ in both, and no such range is 0.05 eV wide. Within that stretch it comes nearest at 0.84 eV, where ε is −24 + 54i nearly perpendicular to the ab plane and 12 + 31i at 6° from a."]}, "run_times": {"this_property": ["r²SCAN single point with independent-particle optics (14 atoms, 225 k-points, 247 bands, k·p interpolation between the k-points): 5.5 min on 16 vCPUs (Intel Xeon)."]}}